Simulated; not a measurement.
{"material": "amorphous Tm₀.₇Sr₀.₃O₁.₃₅ on GaN", "family": "amorphous insulators on GaN and silicon carbide", "design": {"channel": "GaN", "host": "Tm", "guest": "Sr", "share": 0.3, "nitrogen": 0}, "what": "one periodic stack of amorphous Tm₀.₇Sr₀.₃O₁.₃₅ and GaN(0001), with two interfaces", "formula": "Ga120Sr13Tm30H18N120O67", "method": "Quenched from the melt with the learned potential PET-MAD, and partly relaxed in r²SCAN (our DFT code) with the channel's inner planes held. The barriers use this stack's line-up, HSE06 edges for the channel, and dielectric-dependent PBE0 edges for the vibrating glass. The channel is two mirrored halves, whose backs are capped with hydrogen and face each other across a gap.", "check_against_measurements": {"summary": "Barriers for holes were compared with 18 photoemission values from three groups, mostly of simple oxides on GaN. A change of insulator within one group's values was 0.63 eV off, against 1.03 eV for predicting no change, but among the metal oxides alone it was hardly better than predicting no change. Barriers for electrons failed the same check (1.6 eV off, no better than no change), and oxynitrides, the interface's own dipole and the other properties are unchecked.", "properties": {"barrier for holes": {"bar": "missed, with an error in a change of 0.63 eV, where 0.5 was allowed and predicting no change gives 1.03", "least_change_taken_as_resolved": "0.65 eV"}}, "failed": {"barrier for electrons": "an error in a change of 1.63 eV, against a bar of 0.50 and 1.60 for predicting no change"}}, "caveats": ["The learned potential treated Tm as Lu. DFT has Tm with its 4f shell in the core, so the edges leave out any 4f levels.", "The hybrid's gaps of these glasses can miss those of real films by about 2 eV either way. Silica's is 9.9 eV against a measured 8.9 (Afanas'ev and Stesmans, 2000), and MgO's barriers on GaN are 2.3 eV for holes and 0.1 for electrons, against a measured 1.2 and 2.8 (Supardan and colleagues, 2019)."], "caution": "Some of these results are doubtful; see the notes after them.", "quench_ps": 13.8, "barriers_ev": {"electrons": 0.951, "holes": 1.185}, "r2scan_gap_at_one_k_point_ev": 2.185, "largest_force_left_ev_angstrom": 0.284, "structure_from_learned_potential": {"lattice_angstrom": [[9.567, 5.524, 0.0], [-9.567, 5.524, 0.0], [0.0, 0.0, 47.004]], "sites_fractional": [["Ga", 0.9942, 0.5011, 0.5886], ["Ga", 0.169, 0.8458, 0.599], ["Ga", 0.995, 0.0015, 0.5984], ["Ga", 0.1597, 0.3368, 0.5979], ["Ga", 0.3246, 0.6682, 0.595], ["Ga", 0.325, 0.1749, 0.5977], ["Ga", 0.4975, 0.5025, 0.5894], ["Ga", 0.6606, 0.8323, 0.5969], ["Ga", 0.4965, 0.006, 0.5979], ["Ga", 0.6607, 0.3304, 0.5992], ["Ga", 0.8369, 0.673, 0.5978], ["Ga", 0.8241, 0.1604, 0.5982], ["N", 0.159, 0.6728, 0.5824], ["N", 0.3335, 0.0101, 0.5835], ["N", 0.1583, 0.1701, 0.5834], ["N", 0.329, 0.5015, 0.5829], ["N", 0.4949, 0.8367, 0.5835], ["N", 0.4976, 0.3352, 0.5834], ["N", 0.6671, 0.6682, 0.5831], ["N", 0.8283, 0.9969, 0.5832], ["N", 0.6629, 0.1681, 0.5833], ["N", 0.8251, 0.4994, 0.5836], ["N", 0.001, 0.8394, 0.5834], ["N", 0.991, 0.3313, 0.583], ["Ga", 0.1671, 0.6698, 0.5406], ["Ga", 0.3337, 0.0013, 0.5422], ["Ga", 0.1652, 0.1661, 0.542], ["Ga", 0.331, 0.4996, 0.5407], ["Ga", 0.5004, 0.8352, 0.5419], ["Ga", 0.4997, 0.3311, 0.5412], ["Ga", 0.6688, 0.6689, 0.5409], ["Ga", 0.8336, 0.9998, 0.542], ["Ga", 0.6662, 0.1664, 0.5421], ["Ga", 0.8297, 0.4996, 0.5412], ["Ga", 0.0012, 0.835, 0.5422], ["Ga", 0.9985, 0.3305, 0.541], ["N", 0.0, 0.5, 0.528], ["N", 0.1667, 0.8333, 0.528], ["N", 0.0, 0.0, 0.528], ["N", 0.1667, 0.3333, 0.528], ["N", 0.3333, 0.6667, 0.528], ["N", 0.3333, 0.1667, 0.528], ["N", 0.5, 0.5, 0.528], ["N", 0.6667, 0.8333, 0.528], ["N", 0.5, 0.0, 0.528], ["N", 0.6667, 0.3333, 0.528], ["N", 0.8333, 0.6667, 0.528], ["N", 0.8333, 0.1667, 0.528], ["Ga", 0.0, 0.5, 0.4864], ["Ga", 0.1667, 0.8333, 0.4864], ["Ga", 0.0, 0.0, 0.4864], ["Ga", 0.1667, 0.3333, 0.4864], ["Ga", 0.3333, 0.6667, 0.4864], ["Ga", 0.3333, 0.1667, 0.4864], ["Ga", 0.5, 0.5, 0.4864], ["Ga", 0.6667, 0.8333, 0.4864], ["Ga", 0.5, 0.0, 0.4864], ["Ga", 0.6667, 0.3333, 0.4864], ["Ga", 0.8333, 0.6667, 0.4864], ["Ga", 0.8333, 0.1667, 0.4864], ["N", 0.1667, 0.6667, 0.4728], ["N", 0.3333, 1.0, 0.4728], ["N", 0.1667, 0.1667, 0.4728], ["N", 0.3333, 0.5, 0.4728], ["N", 0.5, 0.8333, 0.4728], ["N", 0.5, 0.3333, 0.4728], ["N", 0.6667, 0.6667, 0.4728], ["N", 0.8333, 1.0, 0.4728], ["N", 0.6667, 0.1667, 0.4728], ["N", 0.8333, 0.5, 0.4728], ["N", 0.0, 0.8333, 0.4728], ["N", 1.0, 0.3333, 0.4728], ["Ga", 0.1667, 0.6667, 0.4312], ["Ga", 0.3333, 1.0, 0.4312], ["Ga", 0.1667, 0.1667, 0.4312], ["Ga", 0.3333, 0.5, 0.4312], ["Ga", 0.5, 0.8333, 0.4312], ["Ga", 0.5, 0.3333, 0.4312], ["Ga", 0.6667, 0.6667, 0.4312], ["Ga", 0.8333, 1.0, 0.4312], ["Ga", 0.6667, 0.1667, 0.4312], ["Ga", 0.8333, 0.5, 0.4312], ["Ga", 0.0, 0.8333, 0.4312], ["Ga", 1.0, 0.3333, 0.4312], ["N", 0.0, 0.5, 0.4175], ["N", 0.1667, 0.8333, 0.4175], ["N", 0.0, 0.0, 0.4175], ["N", 0.1667, 0.3333, 0.4175], ["N", 0.3333, 0.6667, 0.4175], ["N", 0.3333, 0.1667, 0.4175], ["N", 0.5, 0.5, 0.4175], ["N", 0.6667, 0.8333, 0.4175], ["N", 0.5, 0.0, 0.4175], ["N", 0.6667, 0.3333, 0.4175], ["N", 0.8333, 0.6667, 0.4175], ["N", 0.8333, 0.1667, 0.4175], ["Ga", 0.0, 0.5, 0.3759], ["Ga", 0.1667, 0.8333, 0.3759], ["Ga", 0.0, 0.0, 0.3759], ["Ga", 0.1667, 0.3333, 0.3759], ["Ga", 0.3333, 0.6667, 0.3759], ["Ga", 0.3333, 0.1667, 0.3759], ["Ga", 0.5, 0.5, 0.3759], ["Ga", 0.6667, 0.8333, 0.3759], ["Ga", 0.5, 0.0, 0.3759], ["Ga", 0.6667, 0.3333, 0.3759], ["Ga", 0.8333, 0.6667, 0.3759], ["Ga", 0.8333, 0.1667, 0.3759], ["N", 0.1667, 0.6667, 0.3623], ["N", 0.3333, 1.0, 0.3623], ["N", 0.1667, 0.1667, 0.3623], ["N", 0.3333, 0.5, 0.3623], ["N", 0.5, 0.8333, 0.3623], ["N", 0.5, 0.3333, 0.3623], ["N", 0.6667, 0.6667, 0.3623], ["N", 0.8333, 1.0, 0.3623], ["N", 0.6667, 0.1667, 0.3623], ["N", 0.8333, 0.5, 0.3623], ["N", 0.0, 0.8333, 0.3623], ["N", 1.0, 0.3333, 0.3623], ["H", 0.3333, 1.0, 0.3406], ["H", 0.1667, 0.1667, 0.3406], ["H", 0.3333, 0.5, 0.3406], ["H", 0.5, 0.8333, 0.3406], ["H", 0.6667, 0.6667, 0.3406], ["H", 0.6667, 0.1667, 0.3406], ["H", 0.8333, 0.5, 0.3406], ["H", 0.0, 0.8333, 0.3406], ["H", 1.0, 0.3333, 0.3406], ["Ga", 0.0063, 0.5003, 0.0008], ["Ga", 0.1658, 0.8374, 0.9991], ["Ga", 0.9983, 0.9965, 0.9982], ["Ga", 0.177, 0.3312, 0.0001], ["Ga", 0.3277, 0.6736, 0.9991], ["Ga", 0.3404, 0.1707, 0.0003], ["Ga", 0.5015, 0.5111, 0.9979], ["Ga", 0.6658, 0.8383, 0.9982], ["Ga", 0.4977, 0.9978, 0.0106], ["Ga", 0.669, 0.3331, 0.9995], ["Ga", 0.8351, 0.6626, 0.999], ["Ga", 0.8427, 0.1687, 0.9988], ["N", 0.1644, 0.6716, 0.0143], ["N", 0.3334, 0.002, 0.0152], ["N", 0.1688, 0.1608, 0.0139], ["N", 0.3355, 0.508, 0.0128], ["N", 0.4998, 0.8316, 0.015], ["N", 0.5056, 0.3428, 0.0127], ["N", 0.6704, 0.6724, 0.0122], ["N", 0.8334, 0.0002, 0.013], ["N", 0.6695, 0.1656, 0.013], ["N", 0.8354, 0.4961, 0.0136], ["N", 0.9971, 0.8308, 0.0135], ["N", 0.0071, 0.333, 0.0137], ["Ga", 0.1665, 0.6676, 0.0553], ["Ga", 0.3301, 1.0, 0.0567], ["Ga", 0.1661, 0.1653, 0.055], ["Ga", 0.3338, 0.5009, 0.0546], ["Ga", 0.5002, 0.8299, 0.0565], ["Ga", 0.5009, 0.3355, 0.0546], ["Ga", 0.6674, 0.6673, 0.0542], ["Ga", 0.8337, 0.9997, 0.0545], ["Ga", 0.6703, 0.1696, 0.056], ["Ga", 0.8342, 0.5004, 0.055], ["Ga", 0.9992, 0.8331, 0.0547], ["Ga", 0.0015, 0.3334, 0.055], ["N", 0.0, 0.5, 0.0689], ["N", 0.1667, 0.8333, 0.0689], ["N", 0.0, 0.0, 0.0689], ["N", 0.1667, 0.3333, 0.0689], ["N", 0.3333, 0.6667, 0.0689], ["N", 0.3333, 0.1667, 0.0689], ["N", 0.5, 0.5, 0.0689], ["N", 0.6667, 0.8333, 0.0689], ["N", 0.5, 0.0, 0.0689], ["N", 0.6667, 0.3333, 0.0689], ["N", 0.8333, 0.6667, 0.0689], ["N", 0.8333, 0.1667, 0.0689], ["Ga", 0.0, 0.5, 0.1105], ["Ga", 0.1667, 0.8333, 0.1105], ["Ga", 0.0, 0.0, 0.1105], ["Ga", 0.1667, 0.3333, 0.1105], ["Ga", 0.3333, 0.6667, 0.1105], ["Ga", 0.3333, 0.1667, 0.1105], ["Ga", 0.5, 0.5, 0.1105], ["Ga", 0.6667, 0.8333, 0.1105], ["Ga", 0.5, 0.0, 0.1105], ["Ga", 0.6667, 0.3333, 0.1105], ["Ga", 0.8333, 0.6667, 0.1105], ["Ga", 0.8333, 0.1667, 0.1105], ["N", 0.1667, 0.6667, 0.1241], ["N", 0.3333, 1.0, 0.1241], ["N", 0.1667, 0.1667, 0.1241], ["N", 0.3333, 0.5, 0.1241], ["N", 0.5, 0.8333, 0.1241], ["N", 0.5, 0.3333, 0.1241], ["N", 0.6667, 0.6667, 0.1241], ["N", 0.8333, 1.0, 0.1241], ["N", 0.6667, 0.1667, 0.1241], ["N", 0.8333, 0.5, 0.1241], ["N", 0.0, 0.8333, 0.1241], ["N", 1.0, 0.3333, 0.1241], ["Ga", 0.1667, 0.6667, 0.1658], ["Ga", 0.3333, 1.0, 0.1658], ["Ga", 0.1667, 0.1667, 0.1658], ["Ga", 0.3333, 0.5, 0.1658], ["Ga", 0.5, 0.8333, 0.1658], ["Ga", 0.5, 0.3333, 0.1658], ["Ga", 0.6667, 0.6667, 0.1658], ["Ga", 0.8333, 1.0, 0.1658], ["Ga", 0.6667, 0.1667, 0.1658], ["Ga", 0.8333, 0.5, 0.1658], ["Ga", 0.0, 0.8333, 0.1658], ["Ga", 1.0, 0.3333, 0.1658], ["N", 0.0, 0.5, 0.1794], ["N", 0.1667, 0.8333, 0.1794], ["N", 0.0, 0.0, 0.1794], ["N", 0.1667, 0.3333, 0.1794], ["N", 0.3333, 0.6667, 0.1794], ["N", 0.3333, 0.1667, 0.1794], ["N", 0.5, 0.5, 0.1794], ["N", 0.6667, 0.8333, 0.1794], ["N", 0.5, 0.0, 0.1794], ["N", 0.6667, 0.3333, 0.1794], ["N", 0.8333, 0.6667, 0.1794], ["N", 0.8333, 0.1667, 0.1794], ["Ga", 0.0, 0.5, 0.221], ["Ga", 0.1667, 0.8333, 0.221], ["Ga", 0.0, 0.0, 0.221], ["Ga", 0.1667, 0.3333, 0.221], ["Ga", 0.3333, 0.6667, 0.221], ["Ga", 0.3333, 0.1667, 0.221], ["Ga", 0.5, 0.5, 0.221], ["Ga", 0.6667, 0.8333, 0.221], ["Ga", 0.5, 0.0, 0.221], ["Ga", 0.6667, 0.3333, 0.221], ["Ga", 0.8333, 0.6667, 0.221], ["Ga", 0.8333, 0.1667, 0.221], ["N", 0.1667, 0.6667, 0.2346], ["N", 0.3333, 1.0, 0.2346], ["N", 0.1667, 0.1667, 0.2346], ["N", 0.3333, 0.5, 0.2346], ["N", 0.5, 0.8333, 0.2346], ["N", 0.5, 0.3333, 0.2346], ["N", 0.6667, 0.6667, 0.2346], ["N", 0.8333, 1.0, 0.2346], ["N", 0.6667, 0.1667, 0.2346], ["N", 0.8333, 0.5, 0.2346], ["N", 0.0, 0.8333, 0.2346], ["N", 1.0, 0.3333, 0.2346], ["H", 0.3333, 1.0, 0.2563], ["H", 0.1667, 0.1667, 0.2563], ["H", 0.3333, 0.5, 0.2563], ["H", 0.5, 0.8333, 0.2563], ["H", 0.6667, 0.6667, 0.2563], ["H", 0.6667, 0.1667, 0.2563], ["H", 0.8333, 0.5, 0.2563], ["H", 0.0, 0.8333, 0.2563], ["H", 1.0, 0.3333, 0.2563], ["O", 0.7392, 0.0409, 0.867], ["Tm", 0.9535, 0.3036, 0.7115], ["Tm", 0.5958, 0.6265, 0.8577], ["Tm", 0.8107, 0.6108, 0.8105], ["Sr", 0.7784, 0.5136, 0.6715], ["Sr", 0.7965, 0.7961, 0.9344], ["O", 0.582, 0.6916, 0.8985], ["Sr", 0.6471, 0.041, 0.7708], ["O", 0.0237, 0.4947, 0.9617], ["O", 0.7323, 0.4276, 0.7834], ["O", 0.0072, 0.0677, 0.8475], ["Tm", 0.7959, 0.9496, 0.6636], ["Tm", 0.5225, 0.3655, 0.9399], ["O", 0.1237, 0.3591, 0.8612], ["O", 0.5832, 0.5724, 0.8049], ["O", 0.9721, 0.5295, 0.8426], ["O", 0.8518, 0.8266, 0.7992], ["O", 0.4435, 0.869, 0.9117], ["O", 0.7911, 0.1153, 0.6355], ["O", 0.1805, 0.8848, 0.962], ["Tm", 0.4685, 0.6916, 0.797], ["O", 0.3761, 0.1782, 0.9621], ["O", 0.38, 0.2646, 0.906], ["O", 0.0119, 0.6662, 0.7882], ["O", 0.3714, 0.6765, 0.6926], ["O", 0.1401, 0.3544, 0.6354], ["O", 0.1551, 0.1077, 0.7702], ["O", 0.1968, 0.3111, 0.9622], ["O", 0.5839, 0.7904, 0.8368], ["O", 0.315, 0.211, 0.636], ["Sr", 0.9538, 0.4188, 0.7791], ["O", 0.607, 0.9568, 0.6876], ["O", 0.8682, 0.3567, 0.6792], ["Sr", 0.6161, 0.0601, 0.9431], ["O", 0.0137, 0.6372, 0.9046], ["O", 0.6473, 0.313, 0.6377], ["Sr", 0.7566, 0.2485, 0.8416], ["O", 0.5353, 0.7667, 0.7538], ["O", 0.8161, 0.1304, 0.8066], ["O", 0.2731, 0.7269, 0.8589], ["Tm", 0.6828, 0.1738, 0.6647], ["O", 0.8275, 0.7125, 0.8563], ["O", 0.5056, 0.0892, 0.8526], ["Tm", 0.133, 0.2035, 0.6626], ["O", 0.0882, 0.1898, 0.9107], ["Tm", 0.482, 0.2793, 0.8649], ["Tm", 0.9536, 0.1782, 0.8795], ["O", 0.5044, 0.1531, 0.7746], ["O", 0.6371, 0.8486, 0.9594], ["Tm", 0.3604, 0.0841, 0.6602], ["O", 0.0417, 0.6816, 0.6845], ["Tm", 0.4543, 0.8375, 0.7203], ["O", 0.4144, 0.8569, 0.8035], ["O", 0.7947, 0.2408, 0.7432], ["O", 0.9866, 0.0039, 0.6382], ["O", 0.0835, 0.4982, 0.7349], ["Sr", 0.3318, 0.1022, 0.7345], ["O", 0.3783, 0.2212, 0.8236], ["O", 0.631, 0.7963, 0.6354], ["Tm", 0.2203, 0.7939, 0.9279], ["O", 0.1945, 0.9512, 0.9067], ["Tm", 0.0422, 0.3285, 0.9413], ["Tm", 0.5205, 0.3631, 0.7906], ["O", 0.4117, 0.4296, 0.8588], ["Tm", 0.6592, 0.3329, 0.7362], ["Sr", 0.1883, 0.2759, 0.8186], ["Tm", 0.276, 0.3749, 0.8935], ["Sr", 0.3102, 0.4882, 0.7331], ["Tm", 0.0611, 0.6867, 0.7284], ["O", 0.5057, 0.5328, 0.958], ["O", 0.9247, 0.1215, 0.6893], ["Tm", 0.4535, 0.6845, 0.9344], ["O", 0.4881, 0.0052, 0.6383], ["O", 0.8281, 0.6309, 0.9602], ["Sr", 0.0846, 0.907, 0.8634], ["O", 0.8436, 0.826, 0.6915], ["O", 0.2434, 0.5276, 0.9132], ["Tm", 0.1849, 0.0822, 0.9382], ["O", 0.923, 0.3444, 0.9007], ["O", 0.9917, 0.8272, 0.7427], ["O", 0.1972, 0.8978, 0.6367], ["O", 0.3269, 0.7255, 0.9623], ["Tm", 0.396, 0.0402, 0.8125], ["O", 0.4863, 0.3842, 0.7471], ["O", 0.6726, 0.4265, 0.844], ["Tm", 0.8385, 0.5466, 0.8746], ["Tm", 0.1912, 0.6997, 0.816], ["Tm", 0.4974, 0.8901, 0.8674], ["Sr", 0.7399, 0.6975, 0.7369], ["Tm", 0.4679, 0.8082, 0.6545], ["O", 0.5286, 0.1923, 0.697], ["Tm", 0.054, 0.897, 0.7841], ["O", 0.6843, 0.4348, 0.9057], ["O", 0.8657, 0.6849, 0.6355], ["O", 0.2935, 0.6684, 0.6324], ["Tm", 0.8069, 0.958, 0.8287], ["Tm", 0.8571, 0.4825, 0.938], ["O", 0.2493, 0.5448, 0.7974], ["Sr", 0.0196, 0.0359, 0.7234], ["O", 0.6721, 0.317, 0.9599], ["O", 0.1863, 0.0498, 0.6872], ["O", 0.167, 0.3337, 0.6997], ["O", 0.8488, 0.1815, 0.9598], ["Sr", 0.1394, 0.5318, 0.6675], ["O", 0.2845, 0.8585, 0.7321], ["O", 0.1854, 0.8982, 0.8188], ["Tm", 0.0197, 0.8387, 0.6637], ["O", 0.9867, 0.9849, 0.9595], ["O", 0.8026, 0.5306, 0.7235], ["Tm", 0.1131, 0.5356, 0.8786]]}, "structure_after_r2scan": {"lattice_angstrom": [[9.567, 5.524, 0.0], [-9.567, 5.524, 0.0], [0.0, 0.0, 47.004]], "sites_fractional": [["Ga", 0.9962, 0.4985, 0.5897], ["Ga", 0.171, 0.8414, 0.5991], ["Ga", 0.9966, 0.996, 0.5987], ["Ga", 0.1615, 0.3323, 0.5983], ["Ga", 0.3257, 0.6631, 0.5954], ["Ga", 0.3275, 0.1709, 0.5979], ["Ga", 0.4999, 0.4999, 0.5902], ["Ga", 0.6623, 0.8282, 0.5968], ["Ga", 0.4986, 0.0006, 0.5981], ["Ga", 0.6629, 0.3254, 0.5999], ["Ga", 0.8395, 0.6674, 0.5985], ["Ga", 0.8268, 0.1552, 0.5986], ["N", 0.1614, 0.6695, 0.5825], ["N", 0.3359, 0.0068, 0.5837], ["N", 0.1603, 0.1658, 0.5836], ["N", 0.3306, 0.4973, 0.5828], ["N", 0.4959, 0.8319, 0.5834], ["N", 0.5, 0.3323, 0.5838], ["N", 0.6701, 0.6647, 0.5832], ["N", 0.8305, 0.9925, 0.5831], ["N", 0.6652, 0.1636, 0.5836], ["N", 0.8262, 0.4943, 0.5836], ["N", 0.0027, 0.8344, 0.5836], ["N", 0.9932, 0.3286, 0.5834], ["Ga", 0.167, 0.6694, 0.541], ["Ga", 0.3341, 0.001, 0.5424], ["Ga", 0.1653, 0.1656, 0.5424], ["Ga", 0.3314, 0.4992, 0.541], ["Ga", 0.5004, 0.8347, 0.542], ["Ga", 0.5001, 0.3309, 0.5416], ["Ga", 0.6692, 0.6685, 0.5413], ["Ga", 0.8338, 0.9993, 0.5421], ["Ga", 0.6665, 0.166, 0.5425], ["Ga", 0.83, 0.4991, 0.5416], ["Ga", 0.0012, 0.8345, 0.5425], ["Ga", 0.9986, 0.3303, 0.5415], ["N", 0.0, 0.5, 0.528], ["N", 0.1667, 0.8333, 0.528], ["N", 0.0, 0.0, 0.528], ["N", 0.1667, 0.3333, 0.528], ["N", 0.3333, 0.6667, 0.528], ["N", 0.3333, 0.1667, 0.528], ["N", 0.5, 0.5, 0.528], ["N", 0.6667, 0.8333, 0.528], ["N", 0.5, 0.0, 0.528], ["N", 0.6667, 0.3333, 0.528], ["N", 0.8333, 0.6667, 0.528], ["N", 0.8333, 0.1667, 0.528], ["Ga", 0.0, 0.5, 0.4864], ["Ga", 0.1667, 0.8333, 0.4864], ["Ga", 0.0, 0.0, 0.4864], ["Ga", 0.1667, 0.3333, 0.4864], ["Ga", 0.3333, 0.6667, 0.4864], ["Ga", 0.3333, 0.1667, 0.4864], ["Ga", 0.5, 0.5, 0.4864], ["Ga", 0.6667, 0.8333, 0.4864], ["Ga", 0.5, 0.0, 0.4864], ["Ga", 0.6667, 0.3333, 0.4864], ["Ga", 0.8333, 0.6667, 0.4864], ["Ga", 0.8333, 0.1667, 0.4864], ["N", 0.1667, 0.6667, 0.4728], ["N", 0.3333, 1.0, 0.4728], ["N", 0.1667, 0.1667, 0.4728], ["N", 0.3333, 0.5, 0.4728], ["N", 0.5, 0.8333, 0.4728], ["N", 0.5, 0.3333, 0.4728], ["N", 0.6667, 0.6667, 0.4728], ["N", 0.8333, 1.0, 0.4728], ["N", 0.6667, 0.1667, 0.4728], ["N", 0.8333, 0.5, 0.4728], ["N", 0.0, 0.8333, 0.4728], ["N", 1.0, 0.3333, 0.4728], ["Ga", 0.1667, 0.6667, 0.4312], ["Ga", 0.3333, 1.0, 0.4312], ["Ga", 0.1667, 0.1667, 0.4312], ["Ga", 0.3333, 0.5, 0.4312], ["Ga", 0.5, 0.8333, 0.4312], ["Ga", 0.5, 0.3333, 0.4312], ["Ga", 0.6667, 0.6667, 0.4312], ["Ga", 0.8333, 1.0, 0.4312], ["Ga", 0.6667, 0.1667, 0.4312], ["Ga", 0.8333, 0.5, 0.4312], ["Ga", 0.0, 0.8333, 0.4312], ["Ga", 1.0, 0.3333, 0.4312], ["N", 0.0, 0.5, 0.4175], ["N", 0.1667, 0.8333, 0.4175], ["N", 0.0, 0.0, 0.4175], ["N", 0.1667, 0.3333, 0.4175], ["N", 0.3333, 0.6667, 0.4175], ["N", 0.3333, 0.1667, 0.4175], ["N", 0.5, 0.5, 0.4175], ["N", 0.6667, 0.8333, 0.4175], ["N", 0.5, 0.0, 0.4175], ["N", 0.6667, 0.3333, 0.4175], ["N", 0.8333, 0.6667, 0.4175], ["N", 0.8333, 0.1667, 0.4175], ["Ga", 0.0, 0.5, 0.3759], ["Ga", 0.1667, 0.8333, 0.3759], ["Ga", 0.0, 0.0, 0.3759], ["Ga", 0.1667, 0.3333, 0.3759], ["Ga", 0.3333, 0.6667, 0.3759], ["Ga", 0.3333, 0.1667, 0.3759], ["Ga", 0.5, 0.5, 0.3759], ["Ga", 0.6667, 0.8333, 0.3759], ["Ga", 0.5, 0.0, 0.3759], ["Ga", 0.6667, 0.3333, 0.3759], ["Ga", 0.8333, 0.6667, 0.3759], ["Ga", 0.8333, 0.1667, 0.3759], ["N", 0.1667, 0.6667, 0.3623], ["N", 0.3333, 1.0, 0.3623], ["N", 0.1667, 0.1667, 0.3623], ["N", 0.3333, 0.5, 0.3623], ["N", 0.5, 0.8333, 0.3623], ["N", 0.5, 0.3333, 0.3623], ["N", 0.6667, 0.6667, 0.3623], ["N", 0.8333, 1.0, 0.3623], ["N", 0.6667, 0.1667, 0.3623], ["N", 0.8333, 0.5, 0.3623], ["N", 0.0, 0.8333, 0.3623], ["N", 1.0, 0.3333, 0.3623], ["H", 0.3333, 1.0, 0.3406], ["H", 0.1667, 0.1667, 0.3406], ["H", 0.3333, 0.5, 0.3406], ["H", 0.5, 0.8333, 0.3406], ["H", 0.6667, 0.6667, 0.3406], ["H", 0.6667, 0.1667, 0.3406], ["H", 0.8333, 0.5, 0.3406], ["H", 0.0, 0.8333, 0.3406], ["H", 1.0, 0.3333, 0.3406], ["Ga", 0.0087, 0.5021, 0.0007], ["Ga", 0.1679, 0.8383, 0.9984], ["Ga", 0.0037, 0.0014, 0.9977], ["Ga", 0.1777, 0.3348, 0.0014], ["Ga", 0.3295, 0.6715, 0.9998], ["Ga", 0.3403, 0.1717, 0.0004], ["Ga", 0.5025, 0.5098, 0.9992], ["Ga", 0.668, 0.8379, 0.9969], ["Ga", 0.5007, 0.0013, 0.0079], ["Ga", 0.6711, 0.3361, 0.0001], ["Ga", 0.838, 0.6711, 0.0008], ["Ga", 0.842, 0.1701, 0.9976], ["N", 0.1672, 0.6732, 0.0143], ["N", 0.3354, 0.0029, 0.0146], ["N", 0.1706, 0.1642, 0.0141], ["N", 0.3382, 0.5091, 0.0141], ["N", 0.5031, 0.8349, 0.0137], ["N", 0.5063, 0.3424, 0.0133], ["N", 0.6705, 0.6741, 0.0129], ["N", 0.8352, 0.0013, 0.012], ["N", 0.672, 0.1686, 0.0129], ["N", 0.8385, 0.5015, 0.0135], ["N", 0.0034, 0.8373, 0.0138], ["N", 0.006, 0.3337, 0.0137], ["Ga", 0.1665, 0.6679, 0.0551], ["Ga", 0.331, 0.9999, 0.056], ["Ga", 0.1662, 0.1653, 0.055], ["Ga", 0.3342, 0.5012, 0.0552], ["Ga", 0.5008, 0.8311, 0.0556], ["Ga", 0.5008, 0.3352, 0.0548], ["Ga", 0.6671, 0.6679, 0.0545], ["Ga", 0.8338, 0.9998, 0.0538], ["Ga", 0.6699, 0.169, 0.0556], ["Ga", 0.8346, 0.5009, 0.055], ["Ga", 0.0007, 0.8344, 0.0547], ["Ga", 0.0008, 0.3332, 0.0549], ["N", 0.0, 0.5, 0.0689], ["N", 0.1667, 0.8333, 0.0689], ["N", 0.0, 0.0, 0.0689], ["N", 0.1667, 0.3333, 0.0689], ["N", 0.3333, 0.6667, 0.0689], ["N", 0.3333, 0.1667, 0.0689], ["N", 0.5, 0.5, 0.0689], ["N", 0.6667, 0.8333, 0.0689], ["N", 0.5, 0.0, 0.0689], ["N", 0.6667, 0.3333, 0.0689], ["N", 0.8333, 0.6667, 0.0689], ["N", 0.8333, 0.1667, 0.0689], ["Ga", 0.0, 0.5, 0.1105], ["Ga", 0.1667, 0.8333, 0.1105], ["Ga", 0.0, 0.0, 0.1105], ["Ga", 0.1667, 0.3333, 0.1105], ["Ga", 0.3333, 0.6667, 0.1105], ["Ga", 0.3333, 0.1667, 0.1105], ["Ga", 0.5, 0.5, 0.1105], ["Ga", 0.6667, 0.8333, 0.1105], ["Ga", 0.5, 0.0, 0.1105], ["Ga", 0.6667, 0.3333, 0.1105], ["Ga", 0.8333, 0.6667, 0.1105], ["Ga", 0.8333, 0.1667, 0.1105], ["N", 0.1667, 0.6667, 0.1241], ["N", 0.3333, 1.0, 0.1241], ["N", 0.1667, 0.1667, 0.1241], ["N", 0.3333, 0.5, 0.1241], ["N", 0.5, 0.8333, 0.1241], ["N", 0.5, 0.3333, 0.1241], ["N", 0.6667, 0.6667, 0.1241], ["N", 0.8333, 1.0, 0.1241], ["N", 0.6667, 0.1667, 0.1241], ["N", 0.8333, 0.5, 0.1241], ["N", 0.0, 0.8333, 0.1241], ["N", 1.0, 0.3333, 0.1241], ["Ga", 0.1667, 0.6667, 0.1658], ["Ga", 0.3333, 1.0, 0.1658], ["Ga", 0.1667, 0.1667, 0.1658], ["Ga", 0.3333, 0.5, 0.1658], ["Ga", 0.5, 0.8333, 0.1658], ["Ga", 0.5, 0.3333, 0.1658], ["Ga", 0.6667, 0.6667, 0.1658], ["Ga", 0.8333, 1.0, 0.1658], ["Ga", 0.6667, 0.1667, 0.1658], ["Ga", 0.8333, 0.5, 0.1658], ["Ga", 0.0, 0.8333, 0.1658], ["Ga", 1.0, 0.3333, 0.1658], ["N", 0.0, 0.5, 0.1794], ["N", 0.1667, 0.8333, 0.1794], ["N", 0.0, 0.0, 0.1794], ["N", 0.1667, 0.3333, 0.1794], ["N", 0.3333, 0.6667, 0.1794], ["N", 0.3333, 0.1667, 0.1794], ["N", 0.5, 0.5, 0.1794], ["N", 0.6667, 0.8333, 0.1794], ["N", 0.5, 0.0, 0.1794], ["N", 0.6667, 0.3333, 0.1794], ["N", 0.8333, 0.6667, 0.1794], ["N", 0.8333, 0.1667, 0.1794], ["Ga", 0.0, 0.5, 0.221], ["Ga", 0.1667, 0.8333, 0.221], ["Ga", 0.0, 0.0, 0.221], ["Ga", 0.1667, 0.3333, 0.221], ["Ga", 0.3333, 0.6667, 0.221], ["Ga", 0.3333, 0.1667, 0.221], ["Ga", 0.5, 0.5, 0.221], ["Ga", 0.6667, 0.8333, 0.221], ["Ga", 0.5, 0.0, 0.221], ["Ga", 0.6667, 0.3333, 0.221], ["Ga", 0.8333, 0.6667, 0.221], ["Ga", 0.8333, 0.1667, 0.221], ["N", 0.1667, 0.6667, 0.2346], ["N", 0.3333, 1.0, 0.2346], ["N", 0.1667, 0.1667, 0.2346], ["N", 0.3333, 0.5, 0.2346], ["N", 0.5, 0.8333, 0.2346], ["N", 0.5, 0.3333, 0.2346], ["N", 0.6667, 0.6667, 0.2346], ["N", 0.8333, 1.0, 0.2346], ["N", 0.6667, 0.1667, 0.2346], ["N", 0.8333, 0.5, 0.2346], ["N", 0.0, 0.8333, 0.2346], ["N", 1.0, 0.3333, 0.2346], ["H", 0.3333, 1.0, 0.2563], ["H", 0.1667, 0.1667, 0.2563], ["H", 0.3333, 0.5, 0.2563], ["H", 0.5, 0.8333, 0.2563], ["H", 0.6667, 0.6667, 0.2563], ["H", 0.6667, 0.1667, 0.2563], ["H", 0.8333, 0.5, 0.2563], ["H", 0.0, 0.8333, 0.2563], ["H", 1.0, 0.3333, 0.2563], ["O", 0.7429, 0.9829, 0.8776], ["Tm", 0.9635, 0.2802, 0.7118], ["Tm", 0.5883, 0.5605, 0.855], ["Tm", 0.8413, 0.583, 0.8104], ["Sr", 0.7875, 0.4977, 0.6733], ["Sr", 0.8243, 0.8208, 0.9319], ["O", 0.4951, 0.6054, 0.892], ["Sr", 0.6777, 0.0064, 0.7745], ["O", 0.0244, 0.4973, 0.9616], ["O", 0.7496, 0.3837, 0.7883], ["O", 0.0212, 0.0219, 0.8525], ["Tm", 0.7983, 0.9286, 0.6638], ["Tm", 0.5234, 0.365, 0.94], ["O", 0.128, 0.3401, 0.8587], ["O", 0.6003, 0.5359, 0.8061], ["O", 0.9801, 0.5325, 0.8384], ["O", 0.8721, 0.7965, 0.8003], ["O", 0.4443, 0.8382, 0.9114], ["O", 0.7968, 0.1018, 0.6354], ["O", 0.1842, 0.8716, 0.9603], ["Tm", 0.4838, 0.6535, 0.796], ["O", 0.3737, 0.1772, 0.9624], ["O", 0.3809, 0.253, 0.9058], ["O", 0.0286, 0.6372, 0.7825], ["O", 0.3754, 0.667, 0.6941], ["O", 0.1402, 0.3383, 0.6358], ["O", 0.1576, 0.0845, 0.769], ["O", 0.2054, 0.3299, 0.9638], ["O", 0.5911, 0.744, 0.8372], ["O", 0.3207, 0.201, 0.6364], ["Sr", 0.9708, 0.386, 0.7798], ["O", 0.6152, 0.9411, 0.6873], ["O", 0.8694, 0.3354, 0.6811], ["Sr", 0.657, 0.0466, 0.9296], ["O", 0.0155, 0.6207, 0.9032], ["O", 0.6513, 0.3008, 0.6383], ["Sr", 0.7462, 0.1999, 0.8434], ["O", 0.5526, 0.7422, 0.7531], ["O", 0.8274, 0.0762, 0.8141], ["O", 0.2718, 0.6939, 0.8562], ["Tm", 0.6875, 0.1572, 0.6649], ["O", 0.8196, 0.6678, 0.8551], ["O", 0.5031, 0.035, 0.8528], ["Tm", 0.1375, 0.1869, 0.6629], ["O", 0.099, 0.1956, 0.9112], ["Tm", 0.4439, 0.2067, 0.8642], ["Tm", 0.9659, 0.1515, 0.8775], ["O", 0.5262, 0.1153, 0.7738], ["O", 0.6454, 0.84, 0.9569], ["Tm", 0.3672, 0.0732, 0.6604], ["O", 0.0449, 0.6606, 0.6854], ["Tm", 0.4651, 0.8281, 0.7221], ["O", 0.4279, 0.8135, 0.8027], ["O", 0.8139, 0.2051, 0.7456], ["O", 0.9897, 0.9863, 0.6382], ["O", 0.0917, 0.4737, 0.7351], ["Sr", 0.3416, 0.0856, 0.7352], ["O", 0.3743, 0.1657, 0.8208], ["O", 0.6293, 0.7845, 0.6348], ["Tm", 0.2244, 0.7687, 0.9278], ["O", 0.2168, 0.9385, 0.9042], ["Tm", 0.0561, 0.3343, 0.9408], ["Tm", 0.5364, 0.3252, 0.7932], ["O", 0.3927, 0.368, 0.8531], ["Tm", 0.6723, 0.2957, 0.7376], ["Sr", 0.1917, 0.2325, 0.818], ["Tm", 0.2957, 0.3829, 0.8907], ["Sr", 0.3138, 0.476, 0.734], ["Tm", 0.0618, 0.6577, 0.7307], ["O", 0.5069, 0.5277, 0.9596], ["O", 0.935, 0.1012, 0.6886], ["Tm", 0.4499, 0.6631, 0.9347], ["O", 0.4927, 0.9935, 0.6381], ["O", 0.8422, 0.6656, 0.962], ["Sr", 0.0886, 0.8366, 0.8633], ["O", 0.8438, 0.8001, 0.6908], ["O", 0.2191, 0.5103, 0.9128], ["Tm", 0.1997, 0.0727, 0.9348], ["O", 0.8872, 0.3182, 0.8868], ["O", 0.9898, 0.8019, 0.7418], ["O", 0.2043, 0.8868, 0.6369], ["O", 0.3242, 0.7025, 0.962], ["Tm", 0.4082, 0.9944, 0.8108], ["O", 0.5088, 0.3491, 0.7494], ["O", 0.6462, 0.3613, 0.8499], ["Tm", 0.8251, 0.4912, 0.8761], ["Tm", 0.201, 0.6644, 0.8121], ["Tm", 0.4924, 0.8289, 0.8674], ["Sr", 0.7421, 0.6648, 0.7367], ["Tm", 0.4671, 0.7952, 0.6552], ["O", 0.5349, 0.1666, 0.6978], ["Tm", 0.0694, 0.8731, 0.7825], ["O", 0.6998, 0.4771, 0.9103], ["O", 0.8744, 0.6668, 0.6357], ["O", 0.2931, 0.6519, 0.6328], ["Tm", 0.8185, 0.896, 0.8341], ["Tm", 0.8629, 0.514, 0.9417], ["O", 0.2634, 0.5096, 0.7936], ["Sr", 0.0197, 0.0106, 0.7238], ["O", 0.6818, 0.3378, 0.9608], ["O", 0.1915, 0.0324, 0.6874], ["O", 0.178, 0.3198, 0.6995], ["O", 0.8531, 0.1819, 0.9587], ["Sr", 0.1453, 0.5154, 0.669], ["O", 0.287, 0.8367, 0.7351], ["O", 0.1948, 0.8582, 0.8165], ["Tm", 0.0274, 0.8206, 0.6648], ["O", 0.0055, 0.9941, 0.9588], ["O", 0.8136, 0.5002, 0.7263], ["Tm", 0.1045, 0.51, 0.8753]]}, "definitions": "The barrier for holes is the channel's valence edge less the insulator's, and that for electrons is the insulator's conduction edge less the channel's. By our own rule, the glass's valence edge passes over one filled level for every 20 anions, which in oxides usually puts it 0.2 to 0.7 eV under the highest, and with nitrogen can put it further. Its conduction edge passes over up to as many empty levels that are spread over fewer than ten atoms.", "notes_on_the_results": {"known_limit": "Against 12 measured cases on GaN and SiC, ten of this method's conduction edges were within about 0.8 eV, as often high as low. MgO's was about 3 eV too low, and that of an oxide of Al and Ti 1.5 eV too high. So a change in the barrier for electrons between insulators was no better than predicting none. Where our DFT code holds a lanthanide's 4f shell in the core, it uses pslibrary's PAW files with an added f projector. That projector was set by agreement with VASP, so a repeat in VASP isn't wholly independent. "}, "run_times": ["r²SCAN and HSE06 on the channel's crystal in our DFT code (4 atoms): 11 s on 16 vCPUs (Intel Xeon).", "melt, quench and vibrations of the glass with PET-MAD, 6 runs (101 atoms): 1,858 to 2,205 s each on 4 vCPUs (AMD EPYC).", "r²SCAN relaxation of the glass in our DFT code, 6 runs (101 atoms): 130 to 742 s each on 16 vCPUs (AMD EPYC, Intel Xeon).", "levels of the glass in our DFT code, once with HSE06 and twice with dielectric-dependent PBE0, 6 runs (101 atoms): 236 to 403 s each on 16 vCPUs (AMD EPYC, Intel Xeon).", "melt and quench of the insulator on the channel with PET-MAD, 10 runs (278 atoms): 1,214 to 5,338 s each on 16 vCPUs (AMD EPYC, Intel Xeon).", "r²SCAN relaxation of the stack in our DFT code, 10 runs (368 atoms): 481 to 932 s each on 16 vCPUs (AMD EPYC, Intel Xeon)."]}